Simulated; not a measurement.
{"formula": "Cu2Sb2S5", "space_group": "C2/m", "property": "electric field gradients and quadrupole couplings", "method": {"name": "r²SCAN+rVV10", "program": "dft", "known_error": "In our tests on 74 crystals, 83 quadrupole couplings of various elements lay typically 10% from the measured ones, and within 25% four times in five, though small ones can be far off."}, "notes": ["The gradients are for atoms at rest. Vzz is the tensor's principal value of largest size. A coupling is the size of eQVzz/h, for the isotope's tabulated quadrupole moment Q (Stone, IAEA, INDC(NDS)-0833, 2021). A site's number counts its element's sites in the structure's order.", "Spin–orbit coupling is left out, which can move the gradients at and beside Sb. In our tests it moved some heavy elements' by next to nothing, and Bi's in Bi₂Se₃ by over half."], "caution": "Some of these results are doubtful; see the notes after them.", "structure": {"cell": {"a": 16.804, "b": 3.809, "c": 6.151, "beta": 98.48}, "sites": [["Cu", "4i", 0.128, 0, 0.8935], ["Sb", "4i", 0.4271, 0, 0.6702], ["S", "2a", 0, 0, 0], ["S", "4i", 0.1512, 0, 0.5417], ["S", "4i", 0.3315, 0, 0.9372]], "relaxed_in": "r²SCAN+rVV10", "starting_structure": "a calculated one from the Alexandria database"}, "values": {"sites": {"Cu": {"Vzz_1e21_V_per_m2": 6.1, "asymmetry": 0.89, "Vzz_axis": "along a", "isotope": "63Cu", "quadrupole_coupling_size_MHz": 32.4, "highest_NQR_line_MHz": 18.2}, "Sb": {"Vzz_1e21_V_per_m2": -20.3, "asymmetry": 0.03, "isotope": "121Sb", "quadrupole_coupling_size_MHz": 266, "highest_NQR_line_MHz": 79.9}, "S1": {"Vzz_1e21_V_per_m2": -7.16, "asymmetry": 0.63, "isotope": "33S", "quadrupole_coupling_size_MHz": 12.0, "highest_NQR_line_MHz": 6.39}, "S2": {"Vzz_1e21_V_per_m2": -10.0, "asymmetry": 0.3, "isotope": "33S", "quadrupole_coupling_size_MHz": 16.8, "highest_NQR_line_MHz": 8.53}, "S3": {"Vzz_1e21_V_per_m2": 9.09, "asymmetry": 0.27, "isotope": "33S", "quadrupole_coupling_size_MHz": 15.3, "highest_NQR_line_MHz": 7.72}}}, "ground_state": {"method": "r²SCAN+rVV10", "program": "dft", "energy_above_hull_meV_per_atom": 103, "magnetic_order": "none"}, "notes_on_the_results": {"notes": ["By Löwdin's projections, Cu's d orbitals hold 9.61 electrons, and dxy + dx²−y² − (dxz + dyz)/2 − dz² is +0.02, with z along the axis of Vzz. These counts move charge from anions to cations, so they compare only between sites with like neighbours, and to about 0.03 electron. A positive imbalance makes Vzz more positive, but uneven p orbitals, which aren't counted, often outweigh it.", "At Sb, S1, S2 and S3, a coarser mesh of k-points may change the gradient by up to a quarter, or by 0.04 × 10²¹ V/m² where it is small.", "Where the asymmetry is near 1, Vzz's sign and axis say little."]}, "run_times": {"this_property": ["r²SCAN+rVV10 single point with electric field gradients, 2 runs (9 atoms): 19 s (1,120 k-points) and 33 s (2,112 k-points) on 16 vCPUs (AMD EPYC).", "r²SCAN+rVV10 single point (9 atoms, 512 k-points): 16 s on 16 vCPUs (AMD EPYC).", "Together these used 18 vCPU-minutes."]}}